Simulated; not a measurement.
{"subject": "CdTe with I on 6.25% of the Te sites (9.0×10²⁰ cm⁻³)", "series": ["Dopants on 6.25% of the Te sites of CdTe (9.0×10²⁰ cm⁻³)", "I on Te in CdTe"], "host": {"name": "CdTe", "space_group": "F-43m", "conventional_vectors_ang": {"a": [6.517, 0.0, 0.0], "b": [0.0, 6.517, 0.0], "c": [0.0, 0.0, 6.517]}, "about": "Its lattice was relaxed beforehand in our DFT code, with r²SCAN+rVV10.", "conduction_edge_at": "Γ", "valence_edge_at": "Γ"}, "cell": {"about": "One neutral dopant in a periodic cell with the undoped lattice, so the dopants form an ordered array, all of them substitutional, with no pairs, clusters or compensating defects. It doesn't show whether so much can be dissolved, or how much of it would be active in a real sample. In particular, one neutral dopant can't form a negative DX centre by taking another's electron.", "formula": "Cd16Te15I", "nearest_dopants_apart_ang": 11.3, "vectors_ang": [[-6.517, 6.517, 6.517], [6.517, -6.517, 6.517], [6.517, 6.517, -6.517]]}, "structure": {"method": "r²SCAN in VASP 6.6.1 (our patched build), on a k-mesh of 3×3×3, through Γ, with our own optimiser. PBEsol first relaxed 6 starts with no symmetry in a cell of 64 atoms: the dopant on its site, with its neighbours moved out or in, with a bond broken in either of two ways, and shaken. r²SCAN then relaxed the lowest few there, each with the symmetry that it nearly had, and the best once more with no symmetry and a bond stretched. The lowest, and up to three others that might be lower at this concentration, were then relaxed in this cell. A form with less symmetry is taken only if it's lower by about 0.03 eV. In r²SCAN, a dopant whose valence differs from the replaced atom's began with a moment, and unless one is given lost it, or was lower without it. A hybrid's own relaxation, which wasn't run, might trap a carrier that this leaves free.", "site": "Te site, beside 4 Cd", "point_group": "-43m", "keeps_the_site's_symmetry": true, "dopant's_move_ang": 0.0, "bonds_ang": ["Cd 3.038", "Cd 3.038", "Cd 3.038", "Cd 3.038"], "the_replaced_atom's_bonds_ang": ["Cd 2.822", "Cd 2.822", "Cd 2.822", "Cd 2.822"], "atoms_near_the_dopant_ang": ["I 0.000 0.000 0.000", "Cd -1.754 1.754 1.754", "Cd -1.754 -1.754 -1.754", "Cd 1.754 -1.754 1.754", "Cd 1.754 1.754 -1.754"]}, "lattice_strain": {"method": "r²SCAN in VASP 6.6.1 (our patched build): the doped cell's stress, less the undoped cell's and corrected for the plane waves' cutoff and the forces left on its atoms, over the host's stiffness. This is the strain that would free the cell, to first order, averaged over the dopant's orientations. It includes the free carriers' own effect. The bands below are at the undoped lattice, and the gap's further change is the undoped host's under this strain, in r²SCAN.", "known_error": "Against measured lattices, for 17 dopants in Si, Ge, diamond, GaAs, GaSb and two oxides, the median error in the strain over the dopants' density was 0.25 Å³, or 9%, with every sign right, which passed our check. In those oxides, Nb's in SrTiO₃ was 1% too large, and Sn's in In₂O₃ 37% too small. It has no layered host. ", "mean_linear_strain_percent": 0.621, "linear_strain_over_the_dopants'_density_ang3": 6.87, "gap's_further_change_eV": -0.06}, "bands": {"method": "Each method is a self-consistent run in VASP 6.6.1 (our patched build) on the structure above, with a Gaussian smearing of 0.08 eV and no spin–orbit coupling. Our own script unfolds its orbitals by projecting them on the host's Bloch states. A doped cell's band edge is where most of the weight of the host's edge state has gone, so the dopant's own states may lie in the gap beyond it. Where the dopant splits degenerate states, an edge or valley is the mean of those that fold onto one k-point of the cell. Changes are from the same cell with no dopant, and an edge's own shift is against the mean potential at the cores of the host's atoms beyond the dopant's neighbours. A share on an atom is that of the weight within all the atoms' spheres. Carriers count as free where over half of their orbital (or 35%, if that gives a whole number of them) lies on the host's few states nearest the edge, or nearly all on its nearest dozen, and the edge itself holds some. Two filled orbitals that share one such state evenly count as one. The plane waves reach 330 eV, with the PAW files Cd_GW, I_GW and Te_GW. The undoped host's Fermi surface for that many carriers comes from fine k-meshes of its primitive cell, in the same method, at 0 K, and gives the rigid bands' values. The unfolded band's shift and slope at 4 pairs of k-points then give the values with the dopant, and those with the same carriers in a uniform background in its place. Those points lie away from the array's Bragg planes, on HSE06's surface for the nearest of 0.5, 1, 2 or 3 carriers in the cell. An ordered array also slows an orbital just by mixing in the host's states that it folds nearby, as a random alloy wouldn't. So the slope is divided by that which the same mixture of up to 14 of the nearest would have in the rigid bands. The Fermi level and the edges keep the array's repulsion between those states, except among nearly level ones, whose mean is taken. The optical mass is ne²/ε₀ωp², with ωp unscreened, so a measured plasma edge lies lower by about √ε∞. It has no enhancement by phonons. None of these functionals has the carriers' dynamical screening, which narrows a real doped crystal's gap, and only the hybrid has part of their exchange. The absorption edge is the lowest vertical transition that the carriers don't block, whether or not it's allowed, with no excitons or band tails. The band that holds no carriers is taken to shift as its edge does. The array folds host states near the conduction edge onto each other, and the dopant's self-consistent potential mixes them. The scattering potential is the root-mean-square matrix element between those that first become nearly level, about 1.06 eV from the edge and 0.96 Å⁻¹ apart, times the cell's volume. Where a second band is nearly level at the same wavevector, the mean includes the element with it too, which may be zero by symmetry. In the Born approximation the rate of scattering between them goes as its square. It isn't a mobility, and says nothing of scattering between other states. It's left out where the dopant mixes them strongly with further levels.", "known_error": "The masses missed our check against measured plasma energies: for 10 pairs of host and dopant, HSE06's median error was 32%, and the meta-GGAs' 19 to 34%. In HSE06, Mo in In₂O₃ got no mass, and counts as a miss. P in Ge was within 1%, Sn in In₂O₃ about 10% too light, C in GaAs 45% too heavy, and Nb in SrTiO₃ 65% too light. Two labs' masses for Al in ZnO themselves differ by a factor of 1.8. The rise of the absorption edge, or of the Fermi level over the valence edge, missed our check: for 10 donors in oxides and GaN, HSE06's was always above the measured one, by a median of 0.24 eV, or 82%, and the meta-GGAs' by 0.23 to 0.29 eV. It had the right order in 39 of the 41 pairs of one lab's samples that differ by over 0.05 eV. The gap's narrowing by carriers missed our check: for Si in β-Ga₂O₃ and Zn in GaAs, HSE06 gave only about 12% of that inferred from measurements, and the meta-GGAs about 5%. In our tests on F in ZnO and Al in Si, a cutoff of 620 eV with finer grids moved the meta-GGAs' change of gap, Fermi level and mass by at most 1%. For Al in 54 atoms of Si, a finer k-mesh moved HSE06's by 3%, 1% and under 1%. The array's shape matters. For 147 dopants in two shapes of cell, scaled to one concentration, r²SCAN's change of gap differed by a median of 0.012 eV (28% of it), and for one in ten by over 0.04 eV, or more than its own size. Between two shapes of cell, for 120 donors and acceptors in r²SCAN, the dopant's effect on the Fermi level differed by a median of 0.006 eV (2% of its depth), and for one in ten by over 0.04 eV (9%). Its effect on the mass differed by under 4% of the mass for nine in ten. ", "HSE06, a screened hybrid": {"k_mesh": "2×2×2, shifted off Γ", "spin": "It was run without spin.", "outcome": "Each dopant gives 1 free electron to the host's conduction band, or 9.0×10²⁰ cm⁻³.", "undoped_gap_eV": 1.541, "gap_change_eV": -0.038, "conduction_edge": {"shift_eV": -0.144, "weight_kept_percent": 99, "on_the_dopant_percent": 2.0}, "valence_edge": {"shift_eV": -0.106, "weight_kept_percent": 95, "on_the_dopant_percent": 1.6}, "free_electrons": {"with_the_dopant": {"fermi_level_above_the_conduction_edge_eV": 1.216, "fermi_level_above_the_valence_edge_eV": 2.719, "absorption_edge's_rise_eV": 1.295, "optical_mass_in_electron_masses": 0.359, "unscreened_plasma_energy_eV": 1.86}, "undoped_in_a_uniform_background": {"gap_change_eV": -0.076, "fermi_level_above_the_conduction_edge_eV": 1.227, "absorption_edge's_rise_eV": 1.269, "optical_mass_in_electron_masses": 0.353, "unscreened_plasma_energy_eV": 1.88}, "undoped_with_rigid_bands": {"fermi_level_above_the_conduction_edge_eV": 1.191, "absorption_edge's_rise_eV": 1.308, "optical_mass_in_electron_masses": 0.358, "unscreened_plasma_energy_eV": 1.87, "states_at_the_fermi_level_per_eV_cm3": 4.8e+21}}, "band_at_the_fermi_surface": {"slope_over_the_undoped_band's": 1.0, "at_each_pair_of_k_points": [0.97, 0.97, 1.01, 1.01], "with_only_the_seven_nearest_put_down_to_the_array": 0.99, "with_the_array's_own_slowing": 0.97, "weight_kept_percent": 96, "on_the_dopant_percent": 3.0, "mostly_in_its_shell": "s", "on_the_replaced_atom_when_undoped_percent": 2.9}, "scattering_potential_for_electrons_eV_ang3": 22.0}, "r²SCAN, a meta-GGA": {"k_mesh": "6×6×6, shifted off Γ", "spin": "It was run without spin.", "outcome": "Each dopant gives 1 free electron to the host's conduction band, or 9.0×10²⁰ cm⁻³.", "undoped_gap_eV": 1.208, "gap_change_eV": 0.009, "conduction_edge": {"shift_eV": -0.09, "weight_kept_percent": 99, "on_the_dopant_percent": 1.8}, "valence_edge": {"shift_eV": -0.099, "weight_kept_percent": 95, "on_the_dopant_percent": 1.6}, "free_electrons": {"with_the_dopant": {"fermi_level_above_the_conduction_edge_eV": 1.132, "fermi_level_above_the_valence_edge_eV": 2.349, "absorption_edge's_rise_eV": 1.25, "optical_mass_in_electron_masses": 0.373, "unscreened_plasma_energy_eV": 1.83}, "undoped_in_a_uniform_background": {"gap_change_eV": -0.02, "fermi_level_above_the_conduction_edge_eV": 1.143, "absorption_edge's_rise_eV": 1.232, "optical_mass_in_electron_masses": 0.366, "unscreened_plasma_energy_eV": 1.84}, "undoped_with_rigid_bands": {"fermi_level_above_the_conduction_edge_eV": 1.141, "absorption_edge's_rise_eV": 1.249, "optical_mass_in_electron_masses": 0.367, "unscreened_plasma_energy_eV": 1.84, "states_at_the_fermi_level_per_eV_cm3": 5.1e+21}, "rigid_bands'_change_with_spin_orbit_coupling": {"fermi_level's_depth_eV": -0.003, "optical_mass_percent": 1}}, "band_at_the_fermi_surface": {"slope_over_the_undoped_band's": 0.98, "at_each_pair_of_k_points": [0.97, 0.97, 1.0, 0.99], "with_only_the_seven_nearest_put_down_to_the_array": 0.98, "with_the_array's_own_slowing": 0.96, "weight_kept_percent": 97, "on_the_dopant_percent": 2.8, "mostly_in_its_shell": "s", "on_the_replaced_atom_when_undoped_percent": 2.8}, "scattering_potential_for_electrons_eV_ang3": 19.0}, "TASK, a meta-GGA made for band gaps": {"k_mesh": "6×6×6, shifted off Γ", "spin": "It was run without spin.", "outcome": "Each dopant gives 1 free electron to the host's conduction band, or 9.0×10²⁰ cm⁻³.", "undoped_gap_eV": 1.981, "gap_change_eV": -0.012, "conduction_edge": {"shift_eV": -0.113, "weight_kept_percent": 99, "on_the_dopant_percent": 1.6}, "valence_edge": {"shift_eV": -0.1, "weight_kept_percent": 95, "on_the_dopant_percent": 1.4}, "free_electrons": {"with_the_dopant": {"fermi_level_above_the_conduction_edge_eV": 1.024, "fermi_level_above_the_valence_edge_eV": 2.992, "absorption_edge's_rise_eV": 1.13, "optical_mass_in_electron_masses": 0.425, "unscreened_plasma_energy_eV": 1.71}, "undoped_in_a_uniform_background": {"gap_change_eV": -0.057, "fermi_level_above_the_conduction_edge_eV": 1.04, "absorption_edge's_rise_eV": 1.101, "optical_mass_in_electron_masses": 0.415, "unscreened_plasma_energy_eV": 1.73}, "undoped_with_rigid_bands": {"fermi_level_above_the_conduction_edge_eV": 1.025, "absorption_edge's_rise_eV": 1.144, "optical_mass_in_electron_masses": 0.419, "unscreened_plasma_energy_eV": 1.72, "states_at_the_fermi_level_per_eV_cm3": 5.3e+21}}, "band_at_the_fermi_surface": {"slope_over_the_undoped_band's": 0.99, "at_each_pair_of_k_points": [0.96, 0.97, 1.0, 1.0], "with_only_the_seven_nearest_put_down_to_the_array": 0.98, "with_the_array's_own_slowing": 0.96, "weight_kept_percent": 96, "on_the_dopant_percent": 2.5, "mostly_in_its_shell": "s", "on_the_replaced_atom_when_undoped_percent": 2.7}, "scattering_potential_for_electrons_eV_ang3": 10.0}, "LAK, a meta-GGA made for gaps and bonding": {"k_mesh": "6×6×6, shifted off Γ", "spin": "It was run without spin.", "outcome": "Each dopant gives 1 free electron to the host's conduction band, or 9.0×10²⁰ cm⁻³.", "undoped_gap_eV": 1.411, "gap_change_eV": 0.006, "conduction_edge": {"shift_eV": -0.09, "weight_kept_percent": 99, "on_the_dopant_percent": 1.9}, "valence_edge": {"shift_eV": -0.096, "weight_kept_percent": 95, "on_the_dopant_percent": 1.5}, "free_electrons": {"with_the_dopant": {"fermi_level_above_the_conduction_edge_eV": 1.087, "fermi_level_above_the_valence_edge_eV": 2.504, "absorption_edge's_rise_eV": 1.2, "optical_mass_in_electron_masses": 0.368, "unscreened_plasma_energy_eV": 1.84}, "undoped_in_a_uniform_background": {"gap_change_eV": -0.008, "fermi_level_above_the_conduction_edge_eV": 1.094, "absorption_edge's_rise_eV": 1.194, "optical_mass_in_electron_masses": 0.362, "unscreened_plasma_energy_eV": 1.85}, "undoped_with_rigid_bands": {"fermi_level_above_the_conduction_edge_eV": 1.097, "absorption_edge's_rise_eV": 1.205, "optical_mass_in_electron_masses": 0.362, "unscreened_plasma_energy_eV": 1.86, "states_at_the_fermi_level_per_eV_cm3": 5e+21}}, "band_at_the_fermi_surface": {"slope_over_the_undoped_band's": 0.98, "at_each_pair_of_k_points": [0.97, 0.97, 0.99, 0.99], "with_only_the_seven_nearest_put_down_to_the_array": 0.98, "with_the_array's_own_slowing": 0.95, "weight_kept_percent": 96, "on_the_dopant_percent": 2.9, "mostly_in_its_shell": "s", "on_the_replaced_atom_when_undoped_percent": 2.8}, "scattering_potential_for_electrons_eV_ang3": 22.0}, "agreement": "The methods agree on the number of free carriers. At the undoped lattice the gap narrows in HSE06 and TASK, and changes by no more than 0.01 eV in r²SCAN and LAK. Against the rigid bands', the optical mass changes by no more than 8% in HSE06, r²SCAN, TASK and LAK."}, "run_times": ["PBEsol relaxation of a doped cell in VASP, 6 runs (64 atoms): 595 to 1,040 s each on 8 vCPUs (Intel Xeon).", "r²SCAN relaxation of a doped cell in VASP, 2 runs (64 atoms): 637 to 2,613 s each on 32 vCPUs (Intel Xeon).", "r²SCAN relaxation of a doped cell in VASP (32 atoms): 584 s on 8 vCPUs (AMD EPYC).", "r²SCAN bands of the doped cell in VASP (32 atoms): 676 s on 16 vCPUs (AMD EPYC).", "r²SCAN stress of the doped cell in VASP (32 atoms): 861 s on 16 vCPUs (AMD EPYC).", "r²SCAN stress of the undoped cell in VASP (32 atoms): 718 s on 16 vCPUs (AMD EPYC).", "r²SCAN bands of the undoped cell in VASP (32 atoms): 738 s on 16 vCPUs (AMD EPYC).", "r²SCAN bands of the undoped cell with carriers in a uniform background in VASP (32 atoms): 823 s on 16 vCPUs (AMD EPYC).", "TASK bands of the doped cell in VASP (32 atoms): 820 s on 16 vCPUs (AMD EPYC).", "TASK bands of the undoped cell in VASP (32 atoms): 652 s on 16 vCPUs (Intel Xeon).", "TASK bands of the undoped cell with carriers in a uniform background in VASP (32 atoms): 495 s on 16 vCPUs (AMD EPYC).", "LAK bands of the doped cell in VASP (32 atoms): 830 s on 16 vCPUs (AMD EPYC).", "LAK bands of the undoped cell in VASP (32 atoms): 351 s on 32 vCPUs (AMD EPYC).", "LAK bands of the undoped cell with carriers in a uniform background in VASP (32 atoms): 415 s on 32 vCPUs (AMD EPYC).", "HSE06 bands of the doped cell in VASP (32 atoms): 1,481 s on 32 vCPUs (Intel Xeon).", "HSE06 bands of the undoped cell in VASP (32 atoms): 2,618 s on 32 vCPUs (Intel Xeon).", "HSE06 bands of the undoped cell with carriers in a uniform background in VASP (32 atoms): 1,196 s on 32 vCPUs (AMD EPYC)."]}